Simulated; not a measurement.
{"formula": "Fe4N", "space_group": "Pm-3m", "property": "surface energy and work function", "of": {"face": "(1 1 0)", "termination": "half a plane of Fe, with Fe2N at 1.34 Å beneath it as cut"}, "method": {"name": "r²SCAN on a slab", "program": "dft", "known_error": "In our r²SCAN tests on four faces of Fe and Ni, work functions were 0.25 to 1.0 eV too low, and Fe's mean surface energy matched measurement; other magnets' are untested."}, "notes": ["The slab was started in the crystal's magnetic order, and no other was tried at the face.", "The surface stress is rough: in our test on one face of a metal, it went from 0.8 to 1.9 N/m with the mesh and the thickness.", "The moments are sizes, for each element's outermost atoms, however deep those lie. Each is within a sphere whose radius is about 0.4 of its atom's shortest bond, so a change in that bond at the face changes the value by that alone.", "The cut leaves half of one plane on each side, and a face that ends in a whole plane can have very different values.", "The cut breaks 59.0 Fe–Fe (2.68 Å) and 9.8 Fe–N (1.90 Å) bonds per nm², for the two new faces together.", "The slab is bare and stoichiometric. A learned potential (PET-OMat) chose its cut and starting positions, from which r²SCAN relaxed it. A reconstruction may have been missed, and no other thickness was tried.", "The remaining notes are on the crystal's structure and ground state.", "r²SCAN can give a metal moments that are too large, or that the real one lacks, and can choose the wrong order."], "values": {"surface_energy_J_per_m2": 2.15, "work_function_eV": 4.31, "tensile_surface_stress_averaged_over_directions_N_per_m": -0.3, "outer_atoms_move_out_from_slab_middle_A": {"Fe": -0.23}, "moment_within_spheres_of_topmost_atoms_μB": {"Fe": 2.76}, "their_moment_within_spheres_in_the_crystal_μB": {"Fe": 2.52}}, "structure": {"cell": {"a": 3.791}, "sites": [["Fe", "1a", 0, 0, 0], ["Fe", "3c", 0, 0.5, 0.5], ["N", "1b", 0.5, 0.5, 0.5]], "relaxed_in": "r²SCAN", "starting_structure": "a calculated one from the Materials Project", "slab": {"atoms": 40, "thickness_A": 10.7, "surface_cell": {"a": 5.36, "b": 7.58, "gamma": 90.0}}}, "ground_state": {"method": "r²SCAN", "program": "dft", "energy_above_hull_meV_per_atom": 21, "magnetic_order": "ferromagnetic"}, "notes_on_the_results": {"notes": ["Another cut of this face gives 2.13 J/m², as the mean of its two sides."]}, "run_times": {"this_property": ["The learned potential PET-OMat, first guess at the structure, which DFT may not use (5 atoms): 7 s on 4 vCPUs (AMD EPYC).", "The learned potential PET-OMat, screening and relaxations of candidate slabs, 3 runs (at most 96 atoms): from 27 s (1 face) to 2.0 min (7 faces) on 16 vCPUs, summing to 3.1 min.", "r²SCAN relaxation in a fixed cell, 5 runs (spin-polarised, cell with vacuum): from 17 s (15 atoms, 100 k-points, 5 steps) to 2.1 min (50 atoms, 28 k-points, 8 steps) on 16 vCPUs (AMD EPYC), summing to 5.3 min.", "r²SCAN single point, 7 runs (spin-polarised): from 25 s (15 atoms, 225 k-points, cell with vacuum) to 2.6 min (50 atoms, 66 k-points, cell with vacuum) on 16 vCPUs (AMD EPYC), summing to 8.9 min.", "r²SCAN single point, 3 runs (5 atoms, spin-polarised): from 32 s (4,050 k-points) to 75 s (4,125 k-points) on 4 vCPUs (AMD EPYC), summing to 3.0 min.", "Together these used 4.8 vCPU-hours.", "These runs were for 5 cuts of its faces together."]}}